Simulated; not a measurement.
{"formula": "Zr3O3N2", "space_group": "Cm", "property": "relaxed structure and formation energy", "method": {"name": "r²SCAN", "program": "dft", "known_error": "On oxides and halides in our tests, it missed measured formation enthalpies by 0.07 eV per atom and volumes by 1% on average. Its competing phases and elements may have used any of our builds. Put on one zero, their energies agreed within 0.13 meV per atom in nine of ten, but about one magnetic run in fifty ended in another state."}, "notes": ["A learned potential took the relaxation's first steps, and DFT finished it. No distortion of lower symmetry was looked for, except any that an order of spins or orbitals brings, so the crystal may be unstable against one.", "The hull is built from a list of measured and predicted phases of these elements, in the same method. Most of those were relaxed by a learned potential and then loosely by DFT, which in a few left the potential's cell as it was.", "In our tests the cohesive energies of 22 transition metals missed by 0.4 eV per atom on average, and a compound carries its elements' errors in proportion.", "A label such as Zr1 counts that element's sites, in the structure's order.", "The formation energy is relative to ω-Zr (lower in r²SCAN than its usual form), O₂ molecules and N₂ molecules.", "The relaxed crystal is itself among the listed phases, one from the Materials Project.", "The gap in r²SCAN is typically 20 to 30% too narrow, by our tests."], "structure": {"cell": {"a": 10.599, "b": 4.053, "c": 10.655, "beta": 90.39}, "sites": [["Zr", "2a", 0, 0, 0], ["Zr", "2a", 0.0025, 0, 0.3707], ["Zr", "2a", 0.0473, 0, 0.6823], ["Zr", "2a", 0.665, 0, 0.1903], ["Zr", "2a", 0.7147, 0, 0.4939], ["Zr", "2a", 0.7173, 0, 0.8711], ["O", "2a", 0.5504, 0, 0.0058], ["O", "2a", 0.6104, 0, 0.6866], ["O", "2a", 0.8093, 0, 0.046], ["O", "2a", 0.8124, 0, 0.3187], ["O", "2a", 0.8975, 0, 0.8155], ["O", "2a", 0.9018, 0, 0.5503], ["N", "2a", 0.0934, 0, 0.1785], ["N", "2a", 0.1531, 0, 0.8607], ["N", "2a", 0.1578, 0, 0.516], ["N", "2a", 0.5596, 0, 0.3595]], "relaxed_in": "r²SCAN", "before_relaxation": {"source": "a calculated one from the Materials Project", "space_group": "Cm", "cell": {"a": 10.604, "b": 4.053, "c": 10.66, "beta": 90.39}, "sites": [["Zr", "2a", 0, 0, 0], ["Zr", "2a", 0.0022, 0, 0.3708], ["Zr", "2a", 0.0473, 0, 0.6824], ["Zr", "2a", 0.6648, 0, 0.1903], ["Zr", "2a", 0.7146, 0, 0.494], ["Zr", "2a", 0.7174, 0, 0.8711], ["O", "2a", 0.5505, 0, 0.0058], ["O", "2a", 0.6106, 0, 0.6865], ["O", "2a", 0.8092, 0, 0.046], ["O", "2a", 0.8121, 0, 0.3188], ["O", "2a", 0.8977, 0, 0.8156], ["O", "2a", 0.9017, 0, 0.5502], ["N", "2a", 0.0932, 0, 0.1784], ["N", "2a", 0.1532, 0, 0.8606], ["N", "2a", 0.1575, 0, 0.516], ["N", "2a", 0.5595, 0, 0.3594]]}}, "values": {"formation_energy_eV_per_atom": -2.903, "energy_above_hull_meV_per_atom": 3, "cohesive_energy_eV_per_atom": 7.3, "band_gap_eV": 3.08, "gap_is_direct": false, "least_direct_gap_eV": 3.32, "density_g_per_cm3": 5.08, "volume_Å3_per_atom": 14.3, "magnetic_order": "none", "dimensions_of_bonding": 3, "is_polar": true, "nearest_neighbours_Å": {"Zr–O": 2.0, "Zr–N": 2.12}, "neighbours": {"Zr1 and Zr3": "4 O at 2.08 to 2.24 Å and 2 N at 2.13 to 2.21 Å", "Zr2": "2 O at 2.09 and 2.20 Å and 4 N (2 at 2.12, 1 at 2.25 and 1 at 2.27 Å)", "Zr4 and Zr5": "3 O at 2.07 to 2.34 Å and 3 N at 2.13 to 2.17 Å", "Zr6": "4 O at 2.00 to 2.28 Å and 2 N at 2.14 Å", "O1 and O2": "4 Zr at 2.10 to 2.34 Å", "O3, O4 and O6": "3 Zr at 2.07 to 2.20 Å", "O5": "3 Zr (1 at 2.00, 1 at 2.14 and 1 at 2.24 Å)", "N1 and N2": "4 Zr at 2.14 to 2.27 Å", "N3": "4 Zr (3 at 2.13 and 1 at 2.25 Å)", "N4": "4 Zr (2 at 2.12, 1 at 2.13 and 1 at 2.17 Å)"}, "shortest_distances_of_other_pairs_Å": {"Zr–Zr": 3.27}, "lowest_mixture_of_other_formulas": [{"formula": "Zr2ON2", "space_group": "P1", "share_of_atoms": 0.625, "formation_energy_eV_per_atom": -2.404, "structure_is_from": "the Materials Project"}, {"formula": "ZrO2", "space_group": "P2_1/c", "share_of_atoms": 0.375, "formation_energy_eV_per_atom": -3.742, "structure_is_from": "the Materials Project"}], "energy_above_that_mixture_meV_per_atom": 3}, "notes_on_the_results": {"notes": ["Through their 4 O and 2 N, Zr1, Zr3 and Zr6 each share edges with 6 Zr, and corners with 4 Zr (Zr–N/O–Zr 122 to 156°). Through its 2 O and 4 N, Zr2 shares edges with 6 Zr, and corners with 4 Zr (Zr–N/O–Zr 127 to 154°). Through their 3 O and 3 N, Zr4 and Zr5 each share edges with 6 Zr, and corners with 4 Zr (Zr–O/N–Zr 122 to 154°).", "Another structure of this formula, one from the Materials Project in space group Cmcm, lies 4 meV per atom above the crystal, which counts as a tie, and has nearly the same volume.", "No moments survive from a start with parallel spins.", "The band gap is indirect, from a point near k = (0.02, 0.19, −0.45) to the zone-boundary point k = (1, 0, 0). The least direct gap lies at Γ. Here k is in the reciprocal axes of the conventional cell."]}, "run_times": {"relaxation_and_ground_state": ["The learned potential PET-MAD, first guess at the structure, which DFT may not use (16 atoms): 13 s on 4 vCPUs (AMD EPYC).", "r²SCAN single point (16 atoms, 48 k-points, spin-polarised): 21 s on 4 vCPUs (AMD EPYC).", "r²SCAN single point (16 atoms, 160 k-points): 9 s on 16 vCPUs (AMD EPYC).", "r²SCAN relaxation (16 atoms, 48 k-points, 6 steps): 10 s on 16 vCPUs (AMD EPYC).", "r²SCAN single point with band energies (16 atoms, 48 k-points, bands at 93 k-points): 11 s on 16 vCPUs (AMD EPYC).", "r²SCAN single point with band energies, 2 runs (16 atoms, 48 k-points): 13 s (bands at 15 k-points) and 23 s (bands at 36 k-points) on 4 vCPUs (AMD EPYC).", "Together these used 13 vCPU-minutes."]}}